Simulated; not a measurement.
{"formula": "Hf3FeRu2", "space_group": "P4/mmm", "property": "electric field gradients and quadrupole couplings", "method": {"name": "r²SCAN", "program": "dft", "known_error": "In our tests on 74 crystals, none a known magnet or with a U, 83 quadrupole couplings lay typically 10% from the measured ones, but small ones can be far off, and in four salts with nearly degenerate d orbitals Fe's Mössbauer splittings were mostly 1.6 to 3 times too large."}, "notes": ["Spin–orbit coupling is left out, which can move the gradients at and beside Hf. In our tests it moved some heavy elements' by next to nothing, and Bi's in Bi₂Se₃ by over half.", "The gradients are those of the magnetic state, whose order, uneven filling of the orbitals or slight distortion can give a site a gradient or an asymmetry that the structure's symmetry forbids. An NQR line leaves out the hyperfine field of that order, which would split it.", "The remaining notes are on the crystal's structure and ground state.", "r²SCAN puts the magnetic metals Cr, Fe and Co too low in energy beside many of their compounds, so one that has been made can seem unstable, most of all where that element is among its competing phases.", "r²SCAN can give a metal moments that are too large, or that the real one lacks, and can choose the wrong order."], "caution": "Some of these results are doubtful; see the notes after them.", "values": {"sites": null}, "structure": {"cell": {"a": 3.208, "c": 9.575}, "sites": [["Hf", "1a", 0, 0, 0], ["Hf", "2g", 0, 0, 0.3393], ["Fe", "1d", 0.5, 0.5, 0.5], ["Ru", "2h", 0.5, 0.5, 0.1685]], "relaxed_in": "r²SCAN", "starting_structure": "a calculated one from the Alexandria database"}, "ground_state": {"method": "r²SCAN", "program": "dft", "energy_above_hull_meV_per_atom": 21, "magnetic_order": "antiferromagnetic"}, "notes_on_the_results": {"notes": ["The gradients are for atoms at rest. Vzz is the tensor's principal value of largest size, in 10²¹ V/m², and η its asymmetry. C_Q is the size of eQVzz/h, for ¹⁷⁷Hf, which has spin 7/2 and Q = +3370 mb (Stone, IAEA, INDC(NDS)-0833, 2021). A site's number counts its element's sites in the structure's order. None is given as a value, since a gradient at Hf didn't settle.", "The gradient at Hf1 didn't settle, since its Vzz of about −0.28 changes by 0.22 on a coarser mesh of k-points.", "At Hf2, Vzz = +1.12 along c and η = 0, so ¹⁷⁷Hf has C_Q = 91.3 MHz and its highest NQR line at 19.6 MHz. A coarser mesh of k-points changes it by 17%.", "Vzz at other sites: Fe +0.50, Ru +0.33. Vzz at Ru is unsure, since it changes much with the k-points.", "At another element's site that isn't called unsure, a coarser mesh of k-points may change the gradient by up to a quarter, or by 0.04 × 10²¹ V/m² where it is small."]}, "run_times": {"this_property": ["r²SCAN single point with electric field gradients, 2 runs (12 atoms, spin-polarised): 30 s (484 k-points) and 89 s (968 k-points) on 16 vCPUs (AMD EPYC)."]}}